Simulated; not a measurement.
{"material": "amorphous SiO₂/largely crystalline HfO₂ with an oxide layer of 75% Ti and 25% Ge", "family": "dipole layers between amorphous silica and largely crystalline hafnia", "design": {"dopant": "Ti", "codopant": "Ge", "share": 25}, "added_cations_1e14_per_cm2": {"Ge": 1.81, "Ti": 5.44}, "method": "Learned potentials made this structure. NEP89 quenched the two films, and PET-MAD relaxed them, and then, with every mass set to 25 u, melted the middle of the stack at 5000 K, held it at 3200 K for 4.5 ps, cooled it to 1400 K in 9 ps and then to 100 K, and relaxed it. r²SCAN at 500 eV (PAW, Γ point, dipole correction) then relaxed it for up to 12 steps, towards 0.12 eV/Å. Atoms tagged 0 stayed where the potentials put them, and those tagged 2 moved as one body. The undoped stacks' and crystalline oxides' values were calculated beforehand in the DFT code, with the same PAW files. A threshold shift is the vacuum step of a blank, which is the same stack with a layer of HfO₂, less this stack's.", "check_against_measurements": "This method missed its check: for six elements, differences between mean shifts were 0.32 V off, where 0.25 was allowed and predicting no change gives 0.44. That supports a large change's direction, and not its size. The other quantities are unchecked. No measured shift was compared for Ge. Measured with Ti alone, in other stacks: about +0.25 V for 1 nm of its oxide (Maeng et al., Applied Physics Letters 96, 082905, 2010).", "limits": "There is no silicon channel, gate metal or fixed charge, and the layer was put at the interface by hand. The potentials have no explicit long-range electrostatics. PET-MAD's energies favour large dipoles more than r²SCAN's do, so it probably exaggerates differences between layers. The slab's free faces can set its gap. The melt's height is fixed by an assumed volume for each oxide, which the added thickness mostly repeats.", "note": "This is one small glass. Its step scatters from glass to glass by 0.6 to 1.2 V, depending on the layer, so only the mean of many is a prediction. A state's shares are as the DFT code divides it among the atoms, and another division would give other shares.", "zero_of_the_shifts": "The blank only adds HfO₂ to HfO₂, which should shift nothing, yet its vacuum step lies 0.26 ± 0.05 V from that of the stack with no layer, for an unknown cause. So the zero of these shifts is unsure by about that much, and those from the blank were mostly more negative than the measured ones. This layer's mean shift is negative from the blank and positive from the stack with no layer, so the calculation doesn't show which way it moves a threshold.", "threshold_shift_of_all_cells_V": {"mean": -0.078, "standard_error": 0.054, "cells": 124, "mean_from_the_stack_with_no_layer": 0.187}, "r2SCAN": {"vacuum_step_hafnia_less_silica_eV": -1.208, "slab_gap_eV": 2.991, "highest_filled_state_shares": {"Si": 0.0, "O": 0.94, "Hf": 0.05, "Ti": 0.0, "Ge": 0.0}, "lowest_empty_state_shares": {"Si": 0.0, "O": 0.19, "Hf": 0.02, "Ti": 0.79, "Ge": 0.0}, "threshold_shift_V": -0.32, "largest_force_left_eV_per_angstrom": 0.096, "dopants": {"Ge": {"effective_coordination_number": 3.99, "oxygen_bond_angstrom": 1.735, "share_of_its_oxygens_on_Si": 0.5, "share_of_its_oxygens_on_Hf": 0.25}, "Ti": {"effective_coordination_number": 4.34, "oxygen_bond_angstrom": 1.858, "share_of_its_oxygens_on_Si": 0.26, "share_of_its_oxygens_on_Hf": 0.57}}, "Si_O_Si_bridges": 43, "oxygens_on_one_Si": 10, "O_O_bonds": 0}, "structure_from_the_learned_potentials": {"cell_angstrom": [10.5, 10.5, 29.0], "elements": "Si O O O O O O O O O Si O Si O O Si Si Si O O O O Si O O O O O Si O O Si O O O Si Si O O O O O O O O Si O Si O O Si Si Si O Si Si Si Si O O Si O O Si O O O Si O O Si O O O Hf Hf Hf O O Hf Hf O O O O Hf O O O Hf O O Hf O O O Hf O O Hf Hf Hf O Hf O O O O Hf O Hf O O O Hf Hf O O O O Hf O Hf O Hf O O O O Hf O O O O O O O Hf O O O O Hf Hf Ti O O O O O Ti O Ti O O Ge Ti O Ti O Ti O O O O O Ge O", "tags": "101111111000101100001001001001001111110001001000101111111000110011000111211211111111222211121212121221211221222221112122212122121222112111211222111111111111111111111111", "positions_angstrom": [[9.337, 2.963, 13.924], [1.604, 3.578, 8.657], [8.713, 1.564, 9.971], [0.49, 2.648, 10.807], [7.26, 5.664, 12.211], [8.092, 9.585, 9.729], [7.289, 0.389, 11.875], [5.095, 5.28, 10.99], [5.541, 9.395, 10.573], [5.848, 6.997, 9.02], [1.526, 3.075, 7.124], [8.261, 9.441, 5.392], [8.562, 1.358, 11.603], [1.726, 1.472, 7.058], [9.553, 6.674, 12.276], [1.866, 6.71, 10.797], [8.939, 3.014, 6.039], [4.393, 4.19, 7.066], [9.164, 0.213, 7.516], [5.529, 4.785, 6.007], [4.29, 1.191, 10.362], [5.599, 0.946, 6.221], [9.341, 0.075, 5.898], [8.313, 6.984, 15.002], [7.541, 5.536, 7.577], [2.897, 3.779, 6.46], [4.32, 1.883, 12.93], [0.413, 10.182, 5.636], [8.28, 0.438, 8.836], [2.03, 6.832, 12.408], [4.138, 5.215, 8.298], [7.196, 8.347, 6.025], [1.201, 5.255, 10.555], [7.471, 8.224, 11.848], [0.659, 0.106, 9.936], [0.698, 1.084, 11.228], [1.503, 9.309, 9.49], [5.594, 4.102, 13.515], [1.435, 9.415, 7.876], [3.192, 10.084, 5.988], [8.231, 4.339, 5.335], [9.921, 0.59, 12.086], [5.116, 2.912, 7.762], [6.744, 0.899, 8.551], [8.292, 6.657, 9.86], [7.1, 5.345, 6.017], [7.702, 2.66, 7.062], [7.386, 6.855, 8.521], [2.971, 9.456, 10.132], [7.171, 6.848, 5.337], [1.572, 3.715, 10.256], [4.636, 6.047, 9.612], [3.466, 1.864, 11.587], [8.487, 2.672, 12.548], [4.365, 10.178, 9.811], [8.143, 6.802, 11.475], [7.078, 9.531, 11.012], [1.708, 10.411, 6.62], [7.702, 8.119, 7.554], [9.097, 1.572, 5.247], [5.691, 5.39, 12.526], [2.803, 8.234, 14.486], [4.488, 10.1, 8.217], [6.295, 1.896, 7.359], [0.97, 7.895, 10.113], [2.137, 0.975, 11.942], [5.653, 8.899, 6.042], [4.717, 10.113, 6.608], [10.487, 3.394, 6.55], [2.968, 3.314, 11.001], [1.982, 6.866, 14.01], [3.313, 6.834, 10.079], [4.716, 6.033, 23.753], [1.326, 5.993, 20.097], [3.229, 4.469, 16.498], [6.155, 9.536, 22.226], [0.021, 2.355, 18.198], [3.803, 2.565, 20.162], [2.936, 2.898, 17.904], [7.814, 0.87, 19.528], [2.396, 7.873, 19.715], [4.301, 4.725, 18.847], [6.476, 2.558, 20.048], [6.476, 6.138, 20.073], [2.275, 6.035, 23.702], [0.905, 2.536, 22.221], [9.967, 9.535, 23.753], [5.04, 0.786, 21.935], [4.188, 7.314, 18.989], [5.105, 2.675, 18.392], [8.923, 9.551, 19.657], [10.289, 7.786, 21.938], [4.917, 9.227, 18.485], [5.042, 7.784, 21.939], [1.156, 2.598, 19.979], [10.291, 4.286, 21.937], [10.492, 9.573, 18.255], [2.275, 2.536, 23.694], [9.086, 7.666, 17.771], [8.821, 4.284, 23.33], [6.158, 2.535, 22.231], [8.015, 4.259, 19.638], [9.967, 6.035, 23.752], [7.86, 7.82, 19.615], [3.583, 9.542, 19.952], [5.041, 4.284, 21.938], [2.316, 0.783, 21.739], [0.571, 9.426, 16.271], [0.906, 6.036, 22.227], [2.275, 9.539, 23.699], [3.568, 4.283, 23.327], [7.526, 2.538, 23.709], [7.569, 4.281, 21.746], [8.679, 2.174, 15.181], [2.509, 4.12, 19.597], [10.495, 6.102, 18.396], [7.568, 0.791, 21.746], [9.007, 2.457, 19.796], [7.568, 7.785, 21.745], [4.716, 9.534, 23.75], [3.569, 0.784, 23.324], [7.972, 9.785, 16.024], [6.155, 6.034, 22.228], [2.863, 5.828, 14.881], [3.57, 7.784, 23.328], [7.525, 9.539, 23.699], [6.414, 9.558, 19.956], [2.318, 4.287, 21.74], [1.072, 9.473, 20.102], [8.82, 7.785, 23.329], [9.969, 2.534, 23.75], [10.289, 0.785, 21.935], [6.712, 4.48, 18.131], [6.096, 1.372, 15.01], [4.716, 2.533, 23.753], [9.265, 0.808, 17.87], [2.953, 3.24, 14.842], [2.752, 0.915, 19.624], [7.526, 6.036, 23.701], [1.73, 5.099, 17.799], [9.051, 6.121, 19.873], [2.318, 7.785, 21.744], [0.906, 9.535, 22.225], [8.821, 0.785, 23.329], [4.521, 7.192, 15.076], [6.545, 7.777, 17.973], [4.946, 3.313, 16.368], [9.328, 4.538, 14.237], [1.138, 7.797, 18.183], [1.319, 0.661, 18.204], [2.244, 9.548, 15.8], [9.611, 4.276, 18.19], [7.519, 1.083, 16.048], [0.391, 2.483, 13.708], [0.491, 6.812, 14.609], [9.479, 6.227, 13.972], [5.545, 5.962, 18.39], [4.722, 6.029, 16.556], [7.638, 8.07, 16.265], [3.577, 9.07, 16.942], [4.908, 2.697, 14.466], [5.06, 6.602, 13.43], [2.373, 0.674, 15.039], [6.805, 1.421, 17.762], [4.437, 0.735, 18.393], [5.916, 8.185, 15.522], [1.534, 2.192, 14.999], [0.67, 2.775, 16.372]]}, "structure_after_r2SCAN": {"cell_angstrom": [10.5, 10.5, 29.0], "elements": "Si O O O O O O O O O Si O Si O O Si Si Si O O O O Si O O O O O Si O O Si O O O Si Si O O O O O O O O Si O Si O O Si Si Si O Si Si Si Si O O Si O O Si O O O Si O O Si O O O Hf Hf Hf O O Hf Hf O O O O Hf O O O Hf O O Hf O O O Hf O O Hf Hf Hf O Hf O O O O Hf O Hf O O O Hf Hf O O O O Hf O Hf O Hf O O O O Hf O O O O O O O Hf O O O O Hf Hf Ti O O O O O Ti O Ti O O Ge Ti O Ti O Ti O O O O O Ge O", "tags": "101111111000101100001001001001001111110001001000101111111000110011000111211211111111222211121212121221211221222221112122212122121222112111211222111111111111111111111111", "positions_angstrom": [[9.456, 3.256, 13.688], [1.604, 3.578, 8.657], [8.742, 1.591, 9.92], [0.486, 2.668, 10.746], [7.4, 5.74, 12.068], [8.083, 9.613, 9.749], [7.314, 0.505, 11.859], [5.157, 5.264, 10.917], [5.524, 9.488, 10.614], [5.848, 6.997, 9.02], [1.526, 3.075, 7.124], [8.261, 9.441, 5.392], [8.591, 1.463, 11.552], [1.726, 1.472, 7.058], [9.656, 6.953, 12.154], [1.85, 6.749, 10.723], [8.939, 3.014, 6.039], [4.393, 4.19, 7.066], [9.164, 0.213, 7.516], [5.529, 4.785, 6.007], [4.237, 1.25, 10.271], [5.599, 0.946, 6.221], [9.341, 0.075, 5.898], [8.368, 7.229, 14.821], [7.541, 5.536, 7.577], [2.897, 3.779, 6.46], [4.405, 2.017, 12.811], [0.413, 10.182, 5.636], [8.28, 0.438, 8.836], [2.021, 7.014, 12.303], [4.138, 5.215, 8.298], [7.196, 8.347, 6.025], [1.172, 5.291, 10.552], [7.457, 8.307, 11.845], [0.652, 0.108, 9.964], [0.715, 1.13, 11.22], [1.498, 9.329, 9.483], [5.77, 4.238, 13.395], [1.435, 9.415, 7.876], [3.192, 10.084, 5.988], [8.231, 4.339, 5.335], [9.93, 0.693, 12.101], [5.116, 2.912, 7.762], [6.744, 0.899, 8.551], [8.364, 6.762, 9.8], [7.1, 5.345, 6.017], [7.702, 2.66, 7.062], [7.386, 6.855, 8.521], [2.964, 9.464, 10.136], [7.171, 6.848, 5.337], [1.556, 3.758, 10.242], [4.64, 6.051, 9.587], [3.48, 1.945, 11.522], [8.56, 2.861, 12.373], [4.344, 10.212, 9.804], [8.22, 6.953, 11.4], [7.066, 9.628, 11.031], [1.708, 10.411, 6.62], [7.702, 8.119, 7.554], [9.097, 1.572, 5.247], [5.834, 5.492, 12.385], [2.924, 8.561, 14.234], [4.488, 10.1, 8.217], [6.295, 1.896, 7.359], [0.949, 7.897, 10.009], [2.166, 1.046, 11.916], [5.653, 8.899, 6.042], [4.717, 10.113, 6.608], [10.487, 3.394, 6.55], [2.958, 3.393, 10.978], [2.054, 7.191, 13.881], [3.312, 6.828, 10.04], [4.9, 6.55, 23.431], [1.501, 6.498, 19.781], [3.398, 4.858, 16.256], [6.339, 10.053, 21.905], [0.167, 2.842, 17.894], [3.976, 3.06, 19.881], [3.04, 3.312, 17.663], [8.004, 1.339, 19.245], [2.556, 8.372, 19.388], [4.451, 5.167, 18.469], [6.665, 3.075, 19.745], [6.64, 6.634, 19.753], [2.458, 6.552, 23.38], [1.088, 3.052, 21.899], [10.151, 10.051, 23.431], [5.224, 1.302, 21.613], [4.345, 7.784, 18.683], [5.274, 3.116, 18.14], [9.096, 10.021, 19.349], [10.473, 8.302, 21.617], [5.065, 9.73, 18.188], [5.225, 8.301, 21.618], [1.313, 3.11, 19.679], [10.474, 4.802, 21.615], [10.647, 10.056, 17.936], [2.458, 3.052, 23.373], [9.21, 8.119, 17.468], [9.004, 4.8, 23.008], [6.342, 3.051, 21.91], [8.192, 4.754, 19.32], [10.151, 6.551, 23.431], [8.025, 8.298, 19.297], [3.743, 10.037, 19.643], [5.224, 4.8, 21.617], [2.5, 1.299, 21.418], [0.71, 9.875, 15.955], [1.09, 6.552, 21.905], [2.458, 10.055, 23.378], [3.752, 4.799, 23.005], [7.709, 3.054, 23.387], [7.752, 4.797, 21.424], [8.832, 2.51, 14.978], [2.674, 4.618, 19.309], [10.656, 6.577, 18.083], [7.752, 1.307, 21.424], [9.181, 2.945, 19.48], [7.751, 8.301, 21.423], [4.899, 10.051, 23.429], [3.752, 1.3, 23.003], [8.164, 10.146, 15.742], [6.338, 6.55, 21.907], [2.973, 6.176, 14.704], [3.753, 8.3, 23.006], [7.709, 10.055, 23.378], [6.582, 10.053, 19.645], [2.502, 4.803, 21.419], [1.244, 9.98, 19.772], [9.004, 8.301, 23.007], [10.152, 3.05, 23.428], [10.473, 1.301, 21.613], [6.894, 4.991, 17.817], [6.22, 1.591, 14.873], [4.9, 3.049, 23.432], [9.402, 1.283, 17.549], [3.107, 3.622, 14.592], [2.893, 1.424, 19.296], [7.709, 6.552, 23.38], [1.89, 5.55, 17.508], [9.232, 6.613, 19.577], [2.502, 8.301, 21.423], [1.089, 10.052, 21.903], [9.005, 1.301, 23.008], [4.69, 7.522, 14.755], [6.674, 8.258, 17.66], [5.089, 3.656, 16.131], [9.457, 4.824, 14.005], [1.28, 8.277, 17.87], [1.435, 1.156, 17.894], [2.386, 9.951, 15.492], [9.76, 4.764, 17.874], [7.697, 1.423, 15.855], [0.512, 2.793, 13.45], [0.579, 7.141, 14.533], [9.599, 6.52, 13.846], [5.702, 6.437, 18.076], [4.914, 6.427, 16.248], [7.737, 8.459, 15.981], [3.654, 9.556, 16.721], [5.013, 2.885, 14.314], [5.206, 6.769, 13.187], [2.537, 1.112, 14.82], [6.946, 1.82, 17.531], [4.571, 1.215, 18.092], [6.018, 8.61, 15.182], [1.67, 2.612, 14.744], [0.804, 3.284, 16.066]]}, "run_times": ["melt and quench of 2 cells with the learned potential PET-MAD, 64 runs (168 atoms): 2,078 to 5,121 s each on 4 vCPUs (AMD EPYC, Intel Xeon).", "r²SCAN relaxation, 128 runs (168 atoms): 101 to 669 s each on 16 vCPUs (AMD EPYC, Intel Xeon).", "HSE06 single point, 4 runs (168 atoms): 376 to 597 s each on 16 vCPUs (AMD EPYC)."]}